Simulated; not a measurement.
{"material": "amorphous SiO₂/largely crystalline HfO₂ with an oxide layer of Bi, at 10.9×10¹⁴ cations/cm²", "family": "thinner and thicker dipole layers between amorphous silica and largely crystalline hafnia", "design": {"dopant": "Bi", "codopant": null, "share": 50, "cations": 12}, "added_cations_1e14_per_cm2": {"Bi": 10.88}, "method": "Learned potentials made this structure. NEP89 quenched the two films, and PET-MAD relaxed them, and then, with every mass set to 25 u, melted the middle of the stack at 5000 K, held it at 3200 K for 4.5 ps, cooled it to 1400 K in 9 ps and then to 100 K, and relaxed it. r²SCAN at 500 eV (PAW, Γ point, dipole correction) then relaxed it for up to 12 steps, towards 0.12 eV/Å. Atoms tagged 0 stayed where the potentials put them, and those tagged 2 moved as one body. The undoped stacks' and crystalline oxides' values were calculated beforehand in the DFT code, with the same PAW files. A threshold shift is the vacuum step of a blank, which is the same stack with a layer of HfO₂, less this stack's. The blank's layer has as many cations as this one. What HSE06 adds to the blank is taken from a blank with eight. No cell was tested for whether bonds still join the silica to the hafnia.", "check_against_measurements": "At this dose the method failed its check. With La, Al and Y, mean shifts from the blank were 0.37 V off, where predicting no shift gives 0.29, though the three came out in the measured order. From the stack with no layer, which wasn't the check's zero, they were 0.20 V off. The measured values were interpolated or scaled from other doses, and the other elements and quantities are unchecked at this one. No measured shift was compared for Bi.", "limits": "There is no silicon channel, gate metal or fixed charge, and the layer was put at the interface by hand. The potentials have no explicit long-range electrostatics. PET-MAD's energies favour large dipoles more than r²SCAN's do, so it probably exaggerates differences between layers. The slab's free faces can set its gap. The melt's height is fixed by an assumed volume for each oxide, which the added thickness mostly repeats.", "note": "This is one small glass. Its step scatters from glass to glass by 0.6 to 1.2 V, depending on the layer, so only the mean of many is a prediction. A state's shares are as the DFT code divides it among the atoms, and another division would give other shares.", "zero_of_the_shifts": "The blank only adds HfO₂ to HfO₂, which should shift nothing, yet its vacuum step lies 0.41 ± 0.05 V from that of the stack with no layer, for an unknown cause. So the zero of these shifts is unsure by about that much, and those from the blank were mostly more negative than the measured ones.", "threshold_shift_of_all_cells_V": {"mean": -0.987, "standard_error": 0.062, "cells": 127, "mean_from_the_stack_with_no_layer": -0.577}, "r2SCAN": {"vacuum_step_hafnia_less_silica_eV": -1.067, "slab_gap_eV": 3.564, "highest_filled_state_shares": {"O": 0.8, "Si": 0.02, "Hf": 0.0, "Bi": 0.18}, "lowest_empty_state_shares": {"O": 0.46, "Si": 0.01, "Hf": 0.05, "Bi": 0.48}, "threshold_shift_V": -1.724, "largest_force_left_eV_per_angstrom": 0.073, "dopants": {"Bi": {"effective_coordination_number": 3.41, "oxygen_bond_angstrom": 2.175, "share_of_its_oxygens_on_Si": 0.45, "share_of_its_oxygens_on_Hf": 0.31}}, "Si_O_Si_bridges": 42, "oxygens_on_one_Si": 12, "O_O_bonds": 0}, "structure_from_the_learned_potentials": {"cell_angstrom": [10.5, 10.5, 31.0], "elements": "O O O O O O Si O O O O Si O Si O O O O O O Si Si O O O Si O O Si Si O O Si O O O Si Si O O O Si O Si O Si O O O O O Si Si Si O O Si Si O Si O Si O Si O O O Si O O O Si O Hf Hf O O Hf O Hf Hf O O Hf O O Hf O O O O O Hf Hf Hf O O O O O O Hf O Hf O O O Hf O Hf O Hf Hf Hf O O Hf O O O O O O Hf O O O O O O O O Hf O O O Hf Hf O O Hf Hf O O Bi Bi Bi O O Bi O O O Bi O O O O O O O Bi Bi Bi O O Bi O O O O Bi Bi Bi", "tags": "011100101001001010101011100101000010110010110100011001110010010011011101122211221122222221111111222122221222111221111121211112221121122121222111111111111111111111111111111111", "positions_angstrom": [[5.513, 0.102, 5.421], [10.157, 0.683, 9.93], [1.05, 5.416, 9.368], [6.256, 6.871, 10.15], [1.048, 9.253, 6.185], [4.401, 6.578, 8.31], [4.293, 3.272, 9.641], [0.268, 1.223, 5.38], [6.241, 1.593, 12.436], [9.171, 1.807, 7.366], [7.974, 6.078, 5.252], [3.162, 1.713, 12.084], [6.774, 4.021, 6.23], [9.333, 6.546, 7.994], [8.668, 7.839, 12.526], [2.059, 8.61, 8.499], [2.28, 8.938, 18.408], [5.366, 3.629, 8.312], [10.222, 5.841, 11.82], [2.837, 3.448, 8.872], [5.182, 7.621, 9.268], [8.251, 4.642, 6.031], [5.099, 4.26, 10.661], [7.62, 5.339, 11.961], [7.956, 10.34, 11.72], [6.03, 10.327, 8.436], [4.247, 4.987, 6.268], [6.289, 0.31, 9.932], [10.263, 1.562, 8.519], [2.404, 8.54, 10.046], [8.074, 7.434, 7.439], [4.642, 2.486, 6.013], [9.298, 1.867, 5.746], [9.106, 3.44, 5.309], [10.391, 9.892, 12.277], [2.879, 0.58, 5.92], [7.094, 1.112, 11.13], [1.397, 5.591, 15.204], [4.71, 0.629, 7.895], [7.489, 8.835, 5.325], [3.749, 0.504, 12.995], [4.408, 0.924, 6.305], [1.368, 7.534, 10.781], [0.691, 0.274, 11.154], [7.22, 0.104, 7.382], [2.292, 4.367, 12.694], [5.75, 8.758, 8.198], [9.016, 5.047, 7.42], [2.831, 7.26, 6.364], [1.526, 1.465, 11.88], [2.004, 9.956, 10.652], [1.318, 0.357, 6.301], [1.547, 7.996, 7.091], [1.461, 3.881, 9.652], [1.324, 7.217, 14.981], [9.426, 6.758, 9.588], [7.268, 7.373, 6.006], [4.265, 6.544, 6.688], [4.517, 7.991, 13.682], [5.257, 3.793, 6.699], [1.049, 0.831, 7.838], [8.851, 6.214, 12.638], [5.643, 7.14, 6.045], [7.098, 10.354, 5.77], [3.913, 1.988, 10.623], [3.982, 8.22, 10.271], [0.276, 7.023, 7.374], [8.857, 9.466, 12.739], [3.078, 5.756, 12.548], [0.232, 3.013, 9.089], [8.124, 0.929, 5.108], [0.3, 6.39, 10.426], [9.17, 9.954, 22.316], [0.462, 1.916, 25.461], [0.462, 7.171, 25.459], [5.714, 3.069, 25.883], [7.753, 6.982, 16.445], [5.566, 3.594, 20.425], [9.216, 8.32, 25.884], [9.213, 9.756, 24.355], [0.255, 0.628, 21.71], [2.889, 5.391, 15.844], [2.207, 8.318, 25.885], [7.462, 7.172, 25.464], [7.461, 0.667, 23.875], [3.961, 0.666, 23.873], [2.212, 4.505, 24.362], [5.712, 8.32, 25.892], [9.212, 5.878, 25.833], [5.645, 4.725, 22.231], [0.386, 4.813, 20.121], [4.027, 4.914, 20.216], [9.066, 8.613, 19.536], [5.765, 8.555, 20.167], [7.472, 0.513, 21.795], [1.258, 7.129, 20.027], [7.465, 3.393, 24.068], [3.962, 5.918, 23.877], [0.465, 5.909, 23.88], [2.226, 7.47, 22.204], [0.464, 3.384, 24.07], [3.961, 7.169, 25.464], [5.709, 0.629, 25.829], [2.211, 9.754, 24.354], [6.044, 1.918, 15.399], [0.462, 8.633, 24.061], [2.215, 5.876, 25.834], [5.714, 4.509, 24.358], [7.481, 4.507, 20.361], [4.178, 0.806, 21.758], [5.837, 2.784, 18.57], [5.712, 9.757, 24.36], [9.216, 4.507, 24.362], [7.584, 6.128, 21.613], [3.669, 2.437, 20.778], [9.288, 4.789, 22.22], [2.224, 3.748, 20.222], [5.702, 9.913, 22.204], [2.21, 3.066, 25.891], [0.29, 5.262, 16.382], [3.962, 3.392, 24.073], [7.876, 3.773, 16.222], [2.213, 4.809, 22.125], [4.009, 6.21, 21.789], [5.339, 8.73, 18.128], [9.211, 0.626, 25.828], [3.963, 8.64, 24.075], [0.461, 0.659, 23.876], [7.454, 9.901, 20.14], [0.298, 9.694, 20.296], [7.461, 5.919, 23.88], [0.808, 2.304, 20.716], [2.309, 8.794, 20.582], [9.212, 3.068, 25.888], [5.71, 5.878, 25.832], [8.965, 1.844, 21.52], [7.462, 1.923, 25.457], [0.542, 6.191, 21.732], [7.461, 8.64, 24.073], [2.211, 0.624, 25.826], [3.961, 1.919, 25.458], [9.387, 3.496, 20.478], [2.221, 10.352, 22.096], [4.048, 10.099, 20.192], [8.899, 5.212, 17.448], [5.72, 0.341, 14.036], [3.85, 10.153, 17.694], [1.235, 4.588, 13.919], [5.242, 5.406, 17.46], [4.01, 3.84, 16.796], [5.871, 7.231, 21.812], [9.324, 7.251, 21.349], [2.512, 3.8, 18.291], [7.377, 1.968, 17.372], [8.82, 5.618, 14.13], [3.546, 9.525, 15.71], [1.639, 3.938, 11.257], [7.394, 7.341, 19.752], [10.074, 7.438, 18.078], [3.258, 3.082, 12.996], [8.459, 9.788, 14.276], [1.642, 6.864, 17.992], [2.627, 8.796, 13.99], [7.329, 3.963, 14.142], [3.945, 7.588, 20.275], [8.662, 9.585, 17.778], [7.136, 4.594, 10.008], [8.952, 3.044, 18.604], [6.005, 1.907, 21.504], [5.798, 5.395, 14.462], [7.721, 2.462, 10.514], [9.253, 8.499, 16.107], [5.601, 6.996, 16.188], [5.093, 6.339, 12.492]]}, "structure_after_r2SCAN": {"cell_angstrom": [10.5, 10.5, 31.0], "elements": "O O O O O O Si O O O O Si O Si O O O O O O Si Si O O O Si O O Si Si O O Si O O O Si Si O O O Si O Si O Si O O O O O Si Si Si O O Si Si O Si O Si O Si O O O Si O O O Si O Hf Hf O O Hf O Hf Hf O O Hf O O Hf O O O O O Hf Hf Hf O O O O O O Hf O Hf O O O Hf O Hf O Hf Hf Hf O O Hf O O O O O O Hf O O O O O O O O Hf O O O Hf Hf O O Hf Hf O O Bi Bi Bi O O Bi O O O Bi O O O O O O O Bi Bi Bi O O Bi O O O O Bi Bi Bi", "tags": "011100101001001010101011100101000010110010110100011001110010010011011101122211221122222221111111222122221222111221111121211112221121122121222111111111111111111111111111111111", "positions_angstrom": [[5.513, 0.102, 5.421], [10.192, 0.711, 9.94], [1.099, 5.442, 9.368], [6.28, 6.882, 10.117], [1.048, 9.253, 6.185], [4.401, 6.578, 8.31], [4.298, 3.281, 9.63], [0.268, 1.223, 5.38], [6.34, 1.62, 12.394], [9.171, 1.807, 7.366], [7.974, 6.078, 5.252], [3.208, 1.731, 12.079], [6.774, 4.021, 6.23], [9.333, 6.546, 7.994], [8.698, 7.876, 12.433], [2.059, 8.61, 8.499], [2.51, 9.146, 18.182], [5.366, 3.629, 8.312], [10.257, 5.855, 11.803], [2.837, 3.448, 8.872], [5.183, 7.626, 9.262], [8.251, 4.642, 6.031], [5.112, 4.272, 10.641], [7.662, 5.365, 11.896], [8.027, 10.368, 11.563], [6.03, 10.327, 8.436], [4.247, 4.987, 6.268], [6.269, 0.349, 9.913], [10.263, 1.562, 8.519], [2.415, 8.56, 10.039], [8.074, 7.434, 7.439], [4.642, 2.486, 6.013], [9.298, 1.867, 5.746], [9.106, 3.44, 5.309], [10.428, 9.914, 12.259], [2.879, 0.58, 5.92], [7.136, 1.153, 11.057], [1.452, 5.658, 15.063], [4.71, 0.629, 7.895], [7.489, 8.835, 5.325], [3.829, 0.536, 12.971], [4.408, 0.924, 6.305], [1.36, 7.58, 10.776], [0.736, 0.302, 11.152], [7.22, 0.104, 7.382], [2.279, 4.37, 12.63], [5.75, 8.758, 8.198], [9.016, 5.047, 7.42], [2.831, 7.26, 6.364], [1.569, 1.462, 11.914], [2.046, 9.988, 10.636], [1.318, 0.357, 6.301], [1.547, 7.996, 7.091], [1.456, 3.888, 9.626], [1.354, 7.275, 14.793], [9.44, 6.75, 9.584], [7.268, 7.373, 6.006], [4.265, 6.544, 6.688], [4.553, 8.001, 13.522], [5.257, 3.793, 6.699], [1.049, 0.831, 7.838], [8.875, 6.254, 12.579], [5.643, 7.14, 6.045], [7.098, 10.354, 5.77], [3.94, 1.999, 10.61], [3.988, 8.227, 10.259], [0.276, 7.023, 7.374], [8.873, 9.5, 12.619], [3.04, 5.764, 12.426], [0.232, 3.034, 9.036], [8.124, 0.929, 5.108], [0.327, 6.409, 10.414], [9.457, 10.169, 22.043], [0.761, 2.155, 25.189], [0.762, 7.41, 25.187], [6.014, 3.308, 25.611], [7.911, 7.228, 16.286], [5.844, 3.802, 20.197], [9.515, 8.56, 25.612], [9.512, 9.995, 24.083], [0.542, 0.845, 21.44], [2.979, 5.5, 15.616], [2.506, 8.558, 25.613], [7.761, 7.411, 25.192], [7.761, 0.906, 23.603], [4.26, 0.906, 23.6], [2.511, 4.744, 24.09], [6.012, 8.559, 25.62], [9.512, 6.117, 25.561], [5.953, 4.961, 21.97], [0.689, 5.03, 19.835], [4.309, 5.129, 19.964], [9.341, 8.844, 19.304], [6.044, 8.762, 19.9], [7.76, 0.725, 21.529], [1.51, 7.359, 19.778], [7.765, 3.632, 23.796], [4.261, 6.157, 23.605], [0.764, 6.148, 23.608], [2.518, 7.694, 21.941], [0.763, 3.623, 23.798], [4.261, 7.408, 25.192], [6.008, 0.868, 25.557], [2.51, 9.993, 24.082], [6.197, 1.891, 15.33], [0.761, 8.872, 23.789], [2.514, 6.115, 25.562], [6.013, 4.748, 24.086], [7.769, 4.722, 20.097], [4.472, 1.013, 21.489], [6.076, 2.967, 18.37], [6.011, 9.996, 24.088], [9.515, 4.746, 24.089], [7.862, 6.341, 21.343], [3.948, 2.669, 20.59], [9.588, 5.003, 21.946], [2.513, 3.95, 19.959], [5.995, 10.122, 21.935], [2.509, 3.305, 25.618], [0.403, 5.345, 16.288], [4.262, 3.631, 23.801], [7.929, 3.923, 16.118], [2.496, 5.03, 21.864], [4.286, 6.433, 21.515], [5.597, 8.951, 17.836], [9.51, 0.865, 25.556], [4.262, 8.879, 23.803], [0.761, 0.899, 23.604], [7.714, 10.123, 19.867], [0.575, 9.925, 20.029], [7.76, 6.158, 23.608], [1.09, 2.527, 20.463], [2.591, 9.011, 20.326], [9.512, 3.307, 25.616], [6.01, 6.117, 25.56], [9.254, 2.038, 21.22], [7.762, 2.162, 25.185], [0.822, 6.404, 21.462], [7.76, 8.88, 23.801], [2.51, 0.863, 25.554], [4.26, 2.158, 25.186], [9.695, 3.701, 20.213], [2.517, 10.567, 21.831], [4.336, 10.325, 19.904], [9.001, 5.402, 17.28], [5.854, 0.336, 13.972], [4.054, 10.348, 17.436], [1.22, 4.59, 13.844], [5.337, 5.744, 17.304], [4.285, 4.093, 16.537], [6.147, 7.451, 21.534], [9.602, 7.47, 21.111], [2.825, 3.913, 18.044], [7.612, 2.08, 17.238], [8.836, 5.688, 14.077], [3.653, 9.49, 15.564], [1.594, 3.889, 11.229], [7.677, 7.56, 19.498], [10.267, 7.632, 17.856], [3.282, 3.118, 12.961], [8.399, 9.868, 14.127], [1.827, 7.073, 17.735], [2.697, 8.851, 13.833], [7.399, 4.003, 14.05], [4.223, 7.807, 20.001], [8.941, 9.843, 17.554], [7.135, 4.626, 9.958], [9.228, 3.211, 18.367], [6.294, 2.111, 21.249], [5.832, 5.39, 14.385], [7.749, 2.495, 10.412], [9.423, 8.694, 15.895], [5.771, 7.284, 16.014], [5.081, 6.279, 12.44]]}, "run_times": ["melt and quench of 2 cells with the learned potential PET-MAD, 64 runs (174 atoms): 2,103 to 5,799 s each on 4 vCPUs (AMD EPYC, Intel Xeon).", "r²SCAN relaxation, 127 runs (174 atoms): 125 to 728 s each on 16 vCPUs (AMD EPYC, Intel Xeon).", "HSE06 single point, 4 runs (174 atoms): 515 to 901 s each on 16 vCPUs (AMD EPYC)."]}